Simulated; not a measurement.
{"formula": "Bi2CoGaO6", "space_group": "Cm", "property": "effective masses", "method": {"name": "r²SCAN+U without spin–orbit coupling or phonons, as the bare bands' conductivity masses, averaged over each edge's carriers at 300 K", "program": "The DFT code and BoltzTraP2 26.3.1", "known_error": "We have no test on magnets, whose masses depend strongly on the functional and the U."}, "notes": ["A carrier's mass is the harmonic mean over directions.", "The distance to the next band is the least at one k-point, among the states within 0.1 eV of the edge.", "Spin–orbit coupling on its heavy atoms can change the masses markedly.", "The moments are held in their order, which a real crystal may have lost at 300 K. Another order, even of nearly the same energy, can halve or double a heavy mass.", "These masses can depend strongly on the U, and with the same U two codes differed by a quarter in one of our tests. Real carriers in such a crystal may hop as small polarons, which are left out.", "The remaining notes are on the crystal's structure and ground state.", "In our tests on oxides, the gap in r²SCAN with a U missed measured ones by 0.5 eV on average, and was about as often too wide as too narrow.", "With spin–orbit coupling a gap in r²SCAN+U is usually too narrow, so it needn't be nearer the real one than the gap without.", "r²SCAN+U can choose the wrong magnetic order, or give one to a crystal that really has none.", "With a U, an order of the d orbitals can distort a crystal far more than it really does."], "caution": "The crystal's structure or ground state is in some doubt; see the notes after the results.", "values": {"electron_mass_mₑ": 1.5, "electron_masses_by_direction_mₑ": {"at 6° from the normal to the ab plane": 1.2, "along b": 1.4, "at 6° from a": 2.3}, "electron_density_of_states_mass_mₑ": 1.2, "effective_density_of_conduction_states_at_300_K_per_cm3": 3.3e+19, "distance_to_the_next_conduction_band_of_its_spin_eV": 0.11, "hole_mass_mₑ": 1.2, "hole_masses_by_direction_mₑ": {"at 3° from a": 0.82, "along b": 0.91, "at 3° from the normal to the ab plane": 3.7}, "hole_density_of_states_mass_mₑ": 1.4, "effective_density_of_valence_states_at_300_K_per_cm3": 4.2e+19, "distance_to_the_next_valence_band_of_its_spin_eV": 0.09}, "structure": {"cell": {"a": 7.486, "b": 7.397, "c": 5.933, "beta": 126.72}, "sites": [["Bi", "4b", 0, 0.244, 0], ["Co", "2a", 0.4493, 0, 0.4356], ["Ga", "2a", 0.9373, 0, 0.4269], ["O", "2a", 0.1055, 0, 0.8086], ["O", "2a", 0.1219, 0, 0.2906], ["O", "2a", 0.6218, 0, 0.2796], ["O", "2a", 0.6272, 0, 0.8024], ["O", "4b", 0.3687, 0.2517, 0.2805]], "relaxed_in": "r²SCAN+U (U = 2.3 eV on Co)", "starting_structure": "a calculated one from the Alexandria database"}, "ground_state": {"method": "r²SCAN+U", "program": "dft", "energy_above_hull_meV_per_atom": 46, "magnetic_order": "antiferromagnetic"}, "notes_on_the_results": {"notes": ["The magnetic cell is twice as large as the crystal's primitive cell. That folds the bands, so the next band can be the same one, brought from another wavevector.", "The remaining notes are on the crystal's structure and ground state.", "The crystal's relaxation began in space group R3 with 10 atoms in the primitive cell, and didn't keep that symmetry."]}, "run_times": {"this_property": ["r²SCAN+U single point with band energies, 5 runs (20 atoms, 144 k-points, spin-polarised): from 62 s (bands at 106 k-points) to 3.2 min (bands at 320 k-points) on 16 vCPUs, summing to 8.9 min.", "BoltzTraP2, band interpolation and Boltzmann transport (20 atoms, 10 bands, 623 irreducible k-points): 9 s on 4 vCPUs (Intel Xeon).", "Together these used 2.4 vCPU-hours."]}}